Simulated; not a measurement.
{"formula": "ZrTe2", "space_group": "C2/m", "property": "relaxed structure and formation energy", "method": {"name": "r²SCAN+rVV10", "program": "dft"}, "notes": ["A learned potential took the relaxation's first steps, and DFT finished it. No distortion of lower symmetry was looked for, except any that an order of spins or orbitals brings, so the crystal may be unstable against one.", "The values with spin–orbit coupling rest on a further run, with no atom moved. All the others leave it out.", "The hull is built from a list of measured and predicted phases of these elements, in the same method. Most of those were relaxed by a learned potential and then loosely by DFT, which in a few left the potential's cell as it was.", "In our tests the cohesive energies of 22 transition metals missed by 0.4 eV per atom on average, and a compound carries its elements' errors in proportion.", "A label such as Zr1 counts that element's sites, in the structure's order.", "The formation energy is relative to ω-Zr (lower in r²SCAN+rVV10 than its usual form) and trigonal Te."], "caution": "Some of these results are doubtful; see the notes after them.", "values": {"formation_energy_eV_per_atom": -0.977, "energy_above_hull_meV_per_atom": 80, "cohesive_energy_eV_per_atom": 4.64, "band_gap_eV": 0.0, "states_at_fermi_level_per_eV_per_atom": 0.08, "unenhanced_sommerfeld_coefficient_mJ_per_K2_per_mol_of_atoms": 0.19, "density_g_per_cm3": 6.17, "volume_Å3_per_atom": 31.07, "magnetic_order": "none", "formation_energy_with_spin_orbit_eV_per_atom": -0.972, "band_gap_with_spin_orbit_eV": 0.0, "states_at_fermi_level_with_spin_orbit_per_eV_per_atom": 0.15, "dimensions_of_bonding": 3, "is_polar": false, "nearest_neighbours_Å": {"Zr–Te": 2.86}, "neighbours": {"Zr1": "6 Te (4 at 2.86 and 2 at 2.92 Å) [ZrTe₆ octahedron]", "Zr2": "6 Te at 2.86 to 2.97 Å [ZrTe₆ octahedron, angles 87 to 94°]", "Te1": "3 Zr (2 at 2.86 and 1 at 2.92 Å)", "Te2": "3 Zr (1 at 2.88 and 2 at 2.89 Å)", "Te3": "3 Zr (2 at 2.86 and 1 at 2.97 Å)"}, "shortest_distances_of_other_pairs_Å": {"Zr–Zr": 3.94}, "lowest_mixture_of_other_formulas": [{"formula": "Zr5Te8", "space_group": "C2/m", "share_of_atoms": 0.619, "formation_energy_eV_per_atom": -1.08, "structure_is_by_analogy": true}, {"formula": "ZrTe3", "space_group": "P2_1/m", "share_of_atoms": 0.381, "formation_energy_eV_per_atom": -0.831, "structure_is_from": "the Materials Project"}], "energy_above_that_mixture_meV_per_atom": 8}, "measured": ["Measured on ZrTe2 (P-3m1): cohesive energy 4.58 eV per atom (heats of formation).", "Measured on ZrTe2 (P-3m1): density 6.38 g/cm³.", "Measured on ZrTe2 (P-3m1): formation enthalpy -294.1 kJ/mol (powder, 298.15 K, fluorine combustion calorimetry)."], "structure": {"cell": {"a": 21.436, "b": 3.998, "c": 6.527, "beta": 90.92}, "sites": [["Zr", "2a", 0, 0, 0], ["Zr", "4i", 0.3291, 0, 0.4885], ["Te", "4i", 0.1145, 0, 0.7623], ["Te", "4i", 0.218, 0, 0.2342], ["Te", "4i", 0.4465, 0, 0.7371]], "relaxed_in": "r²SCAN+rVV10", "before_relaxation": {"source": "a calculated one from the Open Quantum Materials Database", "space_group": "C2/m", "cell": {"a": 21.513, "b": 3.975, "c": 6.495, "beta": 91.06}, "sites": [["Zr", "2a", 0, 0, 0], ["Zr", "4i", 0.3273, 0, 0.4868], ["Te", "4i", 0.1157, 0, 0.7694], ["Te", "4i", 0.217, 0, 0.227], ["Te", "4i", 0.4476, 0, 0.7263]]}}, "notes_on_the_results": {"notes": ["The states at the Fermi level are averaged over about 0.1 eV. Its bands overlap so little that this average may be what gives it most of them, so they and the Sommerfeld coefficient are only rough.", "Through its 6 Te, Zr1 shares edges with 2 Zr, and corners with 8 Zr (Zr–Te–Zr 131 to 132°). Through its 6 Te, Zr2 shares edges with 4 Zr, and corners with 4 Zr (Zr–Te–Zr 131 to 132°).", "The crystal lies 80 meV per atom above another structure of this formula, one from the Materials Project in space group P-3m1. That structure has a formation energy of −1.057 eV per atom and 30.9 Å³ per atom, and is listed with 3 atoms in its primitive cell. On its own mesh of k-points, that structure's gap is zero in r²SCAN+rVV10. The Materials Project or the COD lists a sample in that space group.", "No lower state came from starting with parallel spins.", "It has no gap, as the valence and conduction bands overlap, by at least 0.18 eV.", "With spin–orbit coupling it has no gap, as the valence and conduction bands overlap by at least 0.24 eV. Without it there is none, as they overlap by at least 0.18 eV. The two overlaps come from different k-points, so a change in them needn't all be the coupling's.", "Its bands, in r²SCAN+rVV10, touch or overlap only slightly, and that functional can close a real gap."], "on_the_method": {"known_error": "On compounds with a large volume per atom in our tests, it missed measured formation enthalpies by 0.06 eV per atom and volumes by 1.7% on average. Its competing phases and elements may have used any of our builds. Put on one zero, their energies agreed within 0.13 meV per atom in nine of ten, but about one magnetic run in fifty ended in another state."}}, "run_times": {"relaxation_and_ground_state": ["The learned potential PET-MAD, first guess at the structure, which DFT may not use (9 atoms): 12 s on 4 vCPUs (AMD EPYC).", "r²SCAN+rVV10 single point, 2 runs (9 atoms): 10 s (120 k-points, light settings) and 13 s (36 k-points, spin-polarised) on 4 vCPUs (AMD EPYC).", "r²SCAN+rVV10 single point, 3 runs (9 atoms): from 7 s to 16 s (both of those: 120 k-points, spin-polarised, light settings) on 16 vCPUs, summing to 33 s.", "r²SCAN+rVV10 relaxation (9 atoms, 144 k-points, 7 steps): 12 s on 16 vCPUs (AMD EPYC).", "r²SCAN+rVV10 single point with band energies, 3 runs (9 atoms, 160 k-points): from 8 s (bands at 11 k-points) to 11 s (bands at 240 k-points) on 16 vCPUs, summing to 29 s.", "r²SCAN+rVV10 single point with density of states (9 atoms, 100 k-points, 800-point k-mesh for the density of states): 9 s on 16 vCPUs (AMD EPYC).", "r²SCAN+rVV10+SOC single point with density of states (9 atoms, 100 k-points, 800-point k-mesh for the density of states): 37 s on 16 vCPUs (AMD EPYC).", "r²SCAN+rVV10+SOC single point with band energies (9 atoms, 100 k-points, bands at 11 k-points): 28 s on 16 vCPUs (Intel Xeon).", "Together these used 42 vCPU-minutes."]}}